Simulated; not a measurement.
{"formula": "Y3Sc2Rh3", "space_group": "Cmcm", "property": "orbital make-up of the electronic states", "method": {"name": "r²SCAN, with Löwdin's projections of the states", "program": "our DFT code", "known_error": "In our tests on 61 crystals, our DFT code and VASP agreed within 0.05 eV on a centre and 1 point on a share nine times in ten, but another choice of orbitals often changes a share by 10 to 60% of itself, and typically moves a centre by 0.1 eV, or by 0.3 for an early metal's d and 0.7 for a metal's p."}, "notes": ["Our DFT code projects the states on free atoms' orbitals, made orthogonal by Löwdin's method, and our own script averages over energy, so counts and shares are approximate.", "A shell's centre is the mean energy of the middle 80% of its filled states, over all its element's atoms, and its marks are the means around their 10% and 90% points. Its count includes its share of the bonds, so a formally empty shell has one too.", "Energies are from the Fermi level, and states are counted down to −12 eV, or −17 for Y 4d and Sc 3d. A shell may have gaps between its marks, so its centre is a mean and needn't be a level. Weight in a distant band can pull a mark far out, and the centre too.", "Densities of states are of both spins, and are converged to about 5%, except beside narrow peaks and in dips. Those at the Fermi level are averaged over about 0.1 eV, so beside a steep edge they take in its tail.", "The rest of the states lies in shells that aren't named, such as most elements' outer s, or in no orbital, as between the atoms. Most metals' empty p shells aren't projected on, so their neighbours' counts and shares take in part of that weight.", "The d shells of Y and Sc are wide enough to take in part of the neighbours' states, so their weight in the filled states and at the Fermi level can be too high."], "structure": {"cell": {"a": 4.04, "b": 12.151, "c": 14.422}, "sites": [["Y", "4c", 0, 0.1679, 0.25], ["Y", "8f", 0, 0.4494, 0.121], ["Sc", "8f", 0, 0.2676, 0.5799], ["Rh", "4c", 0, 0.841, 0.25], ["Rh", "8f", 0, 0.1024, 0.0447]], "relaxed_in": "r²SCAN", "starting_structure": "a calculated one from the Alexandria database"}, "values": {"filled_shells": {"Y 4d": {"electrons_per_atom": 1.9, "centre_eV": -2.15, "lower_mark_eV": -3.6, "upper_mark_eV": -0.4}, "Sc 3d": {"electrons_per_atom": 1.8, "centre_eV": -2.11, "lower_mark_eV": -3.5, "upper_mark_eV": -0.4}, "Rh 4d": {"electrons_per_atom": 8.5, "centre_eV": -2.69, "lower_mark_eV": -3.5, "upper_mark_eV": -1.8}}, "states_at_the_fermi_level_per_eV_per_atom": 0.65, "mean_states_per_eV_per_atom_in_ranges_from_the_fermi_level": {"−1.5 to 0 eV": 0.51, "−0.3 to 0 eV": 0.52, "0 to 0.3 eV": 0.81, "0 to 1.5 eV": 1.12}, "shares_at_the_fermi_level_percent": {"Y 4d": 50, "Sc 3d": 20, "Rh 4d": 11, "the rest": 19}, "states_at_the_fermi_level_per_eV_per_atom_of_its_element": {"Y 4d": 0.87, "Sc 3d": 0.52, "Rh 4d": 0.19}}, "ground_state": {"method": "r²SCAN", "program": "our DFT code", "energy_above_hull_meV_per_atom": 29, "magnetic_order": "none"}, "notes_on_the_results": {"notes": ["Within 1.5 eV of the Fermi level the density of states, per eV and atom and averaged over about 0.1 eV, is highest (1.33) at +1.15 eV. Within 1.5 eV of the Fermi level it is lowest (0.39) at −1.30 eV."]}, "run_times": {"this_property": ["Our DFT code, r²SCAN single point with density of states (16 atoms, 243 k-points, 1,445-point k-mesh for the density of states): 85 s on 16 vCPUs (AMD EPYC)."]}}